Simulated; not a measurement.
{"formula": "Na5CrBr8", "space_group": "Cmmm", "property": "effective masses", "method": {"name": "r²SCAN+U+rVV10 without spin–orbit coupling or phonons, as the bare bands' conductivity masses, averaged over each edge's carriers at 300 K", "program": "The DFT code and BoltzTraP2 26.3.1"}, "notes": ["A carrier's mass is the harmonic mean over directions.", "The distance to the next band is the least at one k-point, among the states within 0.1 eV of the edge.", "A density-of-states mass is that of one band with both spins which would hold as many carriers.", "The moments are held in their order, which a real crystal may have lost at 300 K. Another order, even of nearly the same energy, can halve or double a heavy mass.", "These masses can depend strongly on the U, and with the same U two codes differed by a quarter in one of our tests. Real carriers in such a crystal may hop as small polarons, which are left out.", "Coordinates of k are in the reciprocal axes of the conventional cell.", "The remaining notes are on the crystal's structure and ground state.", "In our tests on five chlorides and bromides, the gap in r²SCAN with a U was up to 1.5 eV too narrow.", "r²SCAN+U+rVV10 can choose the wrong magnetic order, or give one to a crystal that really has none."], "caution": "Some of these results are doubtful; see the notes after them.", "structure": {"cell": {"a": 8.196, "b": 11.502, "c": 8.264}, "sites": [["Na", "2a", 0, 0, 0], ["Na", "8m", 0.25, 0.25, 0.2424], ["Cr", "2d", 0, 0, 0.5], ["Br", "4i", 0, 0.2552, 0], ["Br", "4j", 0, 0.2218, 0.5], ["Br", "8o", 0.2216, 0, 0.2854]], "relaxed_in": "r²SCAN+U+rVV10 (U = 1 eV on Cr)", "starting_structure": "a calculated one, made by putting other elements into a structure from the Materials Project or the Crystallography Open Database and relaxing it with the learned potential PET-OMat"}, "values": {"electron_mass_mₑ": 10, "electron_masses_by_direction_mₑ": {"along a": 6.5, "along b": 13, "along c": 15}, "electron_density_of_states_mass_mₑ": 5.6, "effective_density_of_conduction_states_at_300_K_per_cm3": 3.3e+20, "conduction_bottom_at": "zone-boundary point k = (0, 1, 0)", "distance_to_the_next_conduction_band_of_its_spin_eV": 0.0, "distance_to_the_conduction_bottom_of_the_other_spin_eV": 1.6, "hole_mass_mₑ": 5.2, "hole_masses_by_direction_mₑ": {"along a": 2.4, "along b": 12, "along c": 14}, "hole_density_of_states_mass_mₑ": 6.9, "effective_density_of_valence_states_at_300_K_per_cm3": 4.5e+20, "valence_top_at": "near k = (0, 0, 0.32)", "distance_to_the_next_valence_band_of_its_spin_eV": 0.0, "distance_to_the_valence_top_of_the_other_spin_eV": 0.01}, "ground_state": {"method": "r²SCAN+U+rVV10", "program": "dft", "energy_above_hull_meV_per_atom": 21, "magnetic_order": "ferromagnetic", "kind_of_order_is_decided_in_this_method": false}, "notes_on_the_results": {"notes": ["The remaining notes are on the crystal's structure and ground state.", "The magnetic order is undecided, since the lowest states are too close to rank with confidence. The spins lie 7.1 Å or more apart and hardly couple, so they would be paramagnetic at all but the lowest temperatures."], "on_the_method": {"known_error": "We have no test on magnets or on bands as narrow as its electrons' and holes', whose masses depend strongly on the functional and the U, and whose real carriers often hop as small polarons."}}, "run_times": {"this_property": ["r²SCAN+U+rVV10 single point with band energies, 7 runs (14 atoms, 128 k-points, spin-polarised): from 11 s (bands at 16 k-points) to 1.7 min (bands at 320 k-points) on 16 vCPUs, summing to 5.6 min.", "BoltzTraP2, band interpolation and Boltzmann transport (14 atoms, 19 bands, 444 irreducible k-points): 19 s on 4 vCPUs (AMD EPYC).", "Together these used 91 vCPU-minutes."]}}